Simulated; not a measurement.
{"formula": "CdInAsS", "space_group": "R3m", "property": "vacancy", "of": {"defect": "In vacancy", "charge": 0}, "method": {"name": "r²SCAN+rVV10 supercell, relaxed in a fixed cell", "program": "dft", "known_error": "In 25 pure metals the vacancy's energy was 0.3 eV from the measured one on average and up to 1.1 eV off, and five vacancies other than O's in compounds with a gap were 0.2 to 1.1 eV too low; no alloy or metallic compound was checked, and of magnetic compounds only two oxides, whose O vacancies were 0.3 and 0.9 eV too high."}, "notes": ["It is in a supercell of 64 atoms that repeats every 11.9 Å.", "In the compound the chemical potential of In is at most its element's, and wherever it is lower, the vacancy costs less by as much.", "This functional tends to spread holes that may really be localised, with a distortion and a deep level, and no starting structure was made to localise a single one.", "Only the neutral defect was calculated, though in a crystal with a gap a charged one may cost less."], "caution": "The crystal's structure or ground state is in some doubt; see the notes after the results.", "values": {"formation_energy_with_its_atom_put_in_its_element_eV": 4.02, "the_same_with_no_atom_moved_eV": 4.66, "element_as": "fcc In (space group Fm-3m)", "change_of_net_moment_muB": null}, "structure": {"cell": {"a": 4.232, "c": 20.628}, "sites": [["Cd", "3a", 0, 0, 0], ["In", "3a", 0, 0, 0.4981], ["As", "3a", 0, 0, 0.8733], ["S", "3a", 0, 0, 0.3753]], "relaxed_in": "r²SCAN+rVV10", "starting_structure": "a calculated one, made by putting other elements into a structure from the Materials Project or the Crystallography Open Database and relaxing it with the learned potential PET-OMat"}, "ground_state": {"method": "r²SCAN+rVV10", "program": "dft", "energy_above_hull_meV_per_atom": 20, "magnetic_order": "none"}, "notes_on_the_results": {"notes": ["Relaxing moves the nearest atoms: 1 S by 0.17 Å inwards; 3 As by 0.43 Å inwards. The distances that shorten by 0.4 Å or more, to under 3.6 Å, are 3 As–As from 4.23 to 3.48 Å.", "It has no moment in this cell, where both spins share an odd number of electrons equally, though a lone vacancy would have at least one unpaired. The crystal's gap in r²SCAN+rVV10 is 0.53 eV, and the vacancy leaves 3.0 holes in the valence band or near it. Electrons or holes crowd the band of so small a cell, and an estimate of that, 0.08 eV, has been taken off the energy.", "A learned potential (PET-OMat) gave DFT its first guess. It also pushed the atoms around this vacancy to look for other minima, and the lowest that it reached in that way led DFT to a higher form. From the undistorted crystal, DFT reached the same energy. Also relaxed: the same site from a pushed guess, 0.28 eV higher (its largest move is As's 1.01 Å and its shortest new contact is As–S at 2.32 Å).", "The remaining notes are on the crystal's structure and ground state.", "At its size, the gap in r²SCAN+rVV10 is typically 20 to 40% too narrow, by our tests, and can be under half the real one."]}, "run_times": {"this_property": ["The learned potential PET-OMat, relaxations of a supercell with a vacancy (63 atoms, 1 defect position): 46 s on 16 vCPUs (AMD EPYC).", "r²SCAN+rVV10 relaxation in a fixed cell, 2 runs (63 atoms, 2×2×2 k-mesh, 6 steps): 76 to 82 s each on 4 vCPUs (AMD EPYC 9R45).", "r²SCAN+rVV10 relaxation in a fixed cell, 2 runs (2×2×2 k-mesh): 53 s (64 atoms, 5 steps) and 66 s (63 atoms, 6 steps) on 16 vCPUs (AMD EPYC).", "r²SCAN+rVV10 single point, 3 runs (63 atoms): from 5 s (32 k-points) to 5 s (2×2×2 k-mesh, spin-polarised) on one H100 GPU, summing to 15 s.", "r²SCAN+rVV10 single point, 7 runs: from 6 s (4 atoms, 128 k-points) to 3.2 min (63 atoms, 2×2×2 k-mesh, spin-polarised) on 4 vCPUs, summing to 12 min.", "Together these used 1.7 vCPU-hours and 15 s of an H100.", "Its runs, timed or not, include those on the perfect crystal, but not any shared ones behind its element's energy."]}}